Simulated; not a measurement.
{"formula": "MgCuP", "space_group": "F-43m", "property": "orbital make-up of the electronic states", "method": {"name": "r²SCAN, with Löwdin's projections of the states", "program": "our DFT code", "known_error": "In our tests on 61 crystals, our DFT code and VASP agreed within 0.05 eV on a centre and 1 point on a share nine times in ten, but another choice of orbitals often changes a share by 10 to 60% of itself, and typically moves a centre by 0.1 eV, or by 0.3 for an early metal's d and 0.7 for a metal's p."}, "notes": ["Our DFT code projects the states on free atoms' orbitals, made orthogonal by Löwdin's method, and our own script averages over energy, so counts and shares are approximate.", "A shell's centre is the mean energy of the middle 80% of its filled states, over all its element's atoms, and its marks are the means around their 10% and 90% points. Its count includes its share of the bonds, so a formally empty shell has one too.", "Energies are from the valence-band top, and states are counted down to −12 eV, or −17 for P 3p. A shell may have gaps between its marks, so its centre is a mean and needn't be a level. Weight in a distant band can pull a mark far out, and the centre too.", "The shares of the highest filled and the lowest empty state are means over any states that are degenerate with them. Those within 0.3 eV can differ, since a flatter band nearby can outweigh that state.", "The remaining notes are on the crystal's structure and ground state.", "The gap in r²SCAN is typically 20 to 30% too narrow, by our tests."], "caution": "Some of these results are doubtful; see the notes after them.", "values": {"filled_shells": {"Cu 3d": {"electrons_per_atom": 9.8, "centre_eV": -2.92, "lower_mark_eV": -4.2, "upper_mark_eV": -1.7}, "P 3p": {"electrons_per_atom": 4.8, "centre_eV": -3.84, "lower_mark_eV": -6.0, "upper_mark_eV": -1.1}}, "shares_within_0.3_eV_of_the_valence_band_top_percent": {"P 3p": 63, "Cu 3d": 33, "the rest": 4}, "shares_within_0.3_eV_of_the_conduction_band_bottom_percent": {"Cu 3d": 6, "P 3p": 1, "the rest": 93}, "shares_of_the_highest_filled_state_percent": {"P 3p": 66, "Cu 3d": 32, "the rest": 2}, "shares_of_the_lowest_empty_state_percent": {"Cu 3d": 8, "the rest": 92}}, "structure": {"cell": {"a": 5.797}, "sites": [["Mg", "4a", 0, 0, 0], ["Cu", "4b", 0.5, 0.5, 0.5], ["P", "4c", 0.25, 0.25, 0.25]], "relaxed_in": "r²SCAN", "starting_structure": "a calculated one from the Alexandria database"}, "ground_state": {"method": "r²SCAN", "program": "our DFT code", "energy_above_hull_meV_per_atom": 57, "magnetic_order": "none"}, "notes_on_the_results": {"notes": ["The rest of the states lies in shells that aren't named, such as most elements' outer s, or in no orbital, as between the atoms. At the conduction-band bottom it is so large that the named shells are a poor description. Most metals' empty p shells aren't projected on, so their neighbours' counts and shares take in part of that weight.", "The remaining notes are on the crystal's structure and ground state.", "The crystal lies 57 meV per atom above another structure of this formula, one from the Materials Project in space group Pnma."]}, "run_times": {"this_property": ["Our DFT code, r²SCAN single point with density of states (3 atoms, 8×8×8 k-mesh, 17×17×17 k-mesh for the density of states): 15 s on 4 vCPUs (Intel Xeon)."]}}